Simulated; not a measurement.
{"formula": "Sr2Pt4Zn3Si", "space_group": "P-4m2", "property": "electric field gradients and quadrupole couplings", "method": {"name": "r²SCAN", "program": "dft", "known_error": "These runs use's own PAW data, which differ from the ground state's."}, "notes": ["The gradients are for atoms at rest. Vzz is the tensor's principal value of largest size. A coupling is the size of eQVzz/h, for the isotope's tabulated quadrupole moment Q (Stone, IAEA, INDC(NDS)-0833, 2021). A site's number counts its element's sites in the structure's order.", "Spin–orbit coupling is left out, which can move the gradients at and beside Pt. In our tests it moved some heavy elements' by next to nothing, and Bi's in Bi₂Se₃ by over half."], "caution": "Some of these results are doubtful; see the notes after them.", "structure": {"cell": {"a": 4.336, "c": 10.197}, "sites": [["Sr", "2g", 0, 0.5, 0.2446], ["Pt", "1a", 0, 0, 0], ["Pt", "1b", 0.5, 0.5, 0], ["Pt", "2g", 0, 0.5, 0.6164], ["Zn", "1c", 0.5, 0.5, 0.5], ["Zn", "2g", 0, 0.5, 0.8672], ["Si", "1d", 0, 0, 0.5]], "relaxed_in": "r²SCAN", "starting_structure": "a calculated one from the Alexandria database"}, "values": {"sites": {"Sr": {"Vzz_1e21_V_per_m2": 0.66, "asymmetry": 0.65, "isotope": "87Sr", "quadrupole_coupling_size_MHz": 4.87, "highest_NQR_line_MHz": 0.783}, "Pt1": {"Vzz_1e21_V_per_m2": 21.4, "asymmetry": 0.0, "Vzz_axis": "along c"}, "Pt2": {"Vzz_1e21_V_per_m2": 22.3, "asymmetry": 0.0, "Vzz_axis": "along c"}, "Pt3": {"Vzz_1e21_V_per_m2": 13.8, "asymmetry": 0.23, "Vzz_axis": "at right angles to c"}, "Zn1": {"Vzz_1e21_V_per_m2": 2.99, "asymmetry": 0.0, "isotope": "67Zn", "quadrupole_coupling_size_MHz": 8.82, "highest_NQR_line_MHz": 2.65}, "Zn2": {"Vzz_1e21_V_per_m2": -4.72, "asymmetry": 0.03, "isotope": "67Zn", "quadrupole_coupling_size_MHz": 13.9, "highest_NQR_line_MHz": 4.18}, "Si": {"Vzz_1e21_V_per_m2": -0.58, "asymmetry": 0.0}}}, "ground_state": {"method": "r²SCAN", "program": "dft", "energy_above_hull_meV_per_atom": 53, "magnetic_order": "none"}, "notes_on_the_results": {"notes": ["By Löwdin's projections in the DFT code, Pt1's d orbitals hold 9.27 electrons, and dxy + dx²−y² − (dxz + dyz)/2 − dz² is −0.07, with z along the axis of Vzz; Pt2's d orbitals hold 9.26 electrons, and dxy + dx²−y² − (dxz + dyz)/2 − dz² is −0.07, with z along the axis of Vzz; Pt3's d orbitals hold 9.17 electrons, and dxy + dx²−y² − (dxz + dyz)/2 − dz² is −0.09, with z along the axis of Vzz. These counts move charge from anions to cations, so they compare only between sites with like neighbours, and to about 0.03 electron. A positive imbalance makes Vzz more positive, but uneven p orbitals, which aren't counted, often outweigh it.", "The gradient at Pt1, Pt2 and Pt3 is what is left of large parts that cancel.", "At Sr, Zn1, Zn2 and Si, a coarser mesh of k-points may change the gradient by up to a quarter, or by 0.04 × 10²¹ V/m² where it is small.", "We haven't compared a gradient at Pt1, Pt2 and Pt3 with measurement, so the known error doesn't cover it."]}, "run_times": {"this_property": ["r²SCAN single point with electric field gradients (10 atoms, 2,048 k-points): 92 s on 4 vCPUs (Intel Xeon).", "r²SCAN single point with electric field gradients on a coarser k-mesh as a check (10 atoms, 968 k-points): 44 s on 4 vCPUs (Intel Xeon).", "r²SCAN single point (10 atoms, 486 k-points): 80 s on 4 vCPUs (Intel Xeon).", "Together these used 14 vCPU-minutes."]}}